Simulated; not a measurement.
{"formula": "NiAuF6", "space_group": "C2/c", "property": "Bader charges", "method": {"name": "r²SCAN+U (U = 2.4 eV on Ni), with Bader's analysis of the density", "program": "our DFT code", "known_error": "In our tests on over 100 crystals, our DFT code's and VASP's mean charges of an element differed by 0.01 e in the median, and by about 0.3 e at most, in perchlorates, where our DFT code's match a calculation with all the electrons."}, "notes": ["Sites are numbered by element in the order of the structure's list, and are given only where an element's atoms differ by 0.05 e or more.", "A Bader charge is not an oxidation state: in a salt it's usually smaller, and in an alloy it also counts how the atoms share the space.", "Our own script averages the atoms' charges, and gives any maximum of the density on a bond between two like atoms of a non-metal or metalloid to those atoms.", "The values leave out spin–orbit coupling.", "The remaining notes are on the crystal's structure and ground state.", "r²SCAN+U can choose the wrong magnetic order, or give one to a crystal that really has none."], "caution": "The crystal's structure or ground state is in some doubt; see the notes after the results.", "values": {"mean_charges_e": {"Ni": 1.57, "Au": 1.91, "F": -0.58}, "charges_of_unlike_sites_e": {"F1": -0.56, "F2": -0.61, "F3": -0.56}, "mean_basin_volumes_Å3": {"Ni": 8.5, "Au": 13.1, "F": 12.7}}, "structure": {"cell": {"a": 4.992, "b": 8.355, "c": 9.411, "beta": 93.05}, "sites": [["Ni", "4e", 0, 0.3372, 0.25], ["Au", "4a", 0, 0, 0], ["F", "8f", 0.1523, 0.1659, 0.1263], ["F", "8f", 0.1576, 0.4928, 0.1304], ["F", "8f", 0.1626, 0.1664, 0.6223]], "relaxed_in": "r²SCAN+U (U = 2.4 eV on Ni)", "starting_structure": "a calculated one from the Alexandria database"}, "ground_state": {"method": "r²SCAN+U", "program": "our DFT code", "energy_above_hull_meV_per_atom": 54, "magnetic_order": "ferrimagnetic"}, "notes_on_the_results": {"notes": ["The remaining notes are on the crystal's structure and ground state.", "The crystal's relaxation began in space group P-31c with 16 atoms in the primitive cell, and didn't keep that symmetry.", "The crystal has moments on Au, which has no U, and in our tests on such compounds the gap in r²SCAN+U was typically a third of HSE06's."]}, "run_times": {"this_property": ["Our DFT code, r²SCAN+U single point with Bader charges (32 atoms, 96 k-points, spin-polarised): 76 s on 16 vCPUs (AMD EPYC)."]}}